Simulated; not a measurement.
{"formula": "ZnCo2O4", "space_group": "Fd-3m", "property": "an insulator's quasiparticle gap, as photoemission measures it", "method": {"name": "G₀W₀, starting from the crystal as relaxed in r²SCAN+U (U = 2.3 eV on Co)", "program": "dft", "settings": {"start": "PBE"}, "as_run": ["G₀W₀ from PBE, by the DFT code, on the structure that r²SCAN+U relaxed in the DFT code, with the screening's full dependence on frequency and without spin–orbit coupling or phonons. G₀W₀'s gap includes the effect of the self-energy's off-diagonal terms."], "by_quantity": ["band gap, least direct gap: G₀W₀ from PBE"], "in_general": "One step of many-body perturbation theory corrects a starting functional's band edges for screened exchange and correlation. Excitons, phonons and spin–orbit coupling, which usually lower absorption edges, are left out. Started from r²SCAN it averaged 0.1 eV above 24 simple solids' measured gaps, and started from HSE06 0.3, scattering by 0.2. Those tests extrapolated the basis, where this calculation takes the DFT code's correction for it, and their errors needn't hold where compact d or f levels form a band edge. None of these tests had the self-energy's off-diagonal terms. The DFT code calculates the quasiparticle levels. Our own scripts extrapolate them in k-points, apply the DFT code's correction for the incomplete basis and the effect of its off-diagonal terms, interpolate the corrections onto the crystal's denser bands, and for heavy atoms may estimate spin–orbit coupling from its effect in r²SCAN.", "caveats": ["One step of GW depends on its start. From PBE it usually leaves gaps too narrow, most with shallow filled d levels, or where it more than doubles PBE's gap."]}, "caution": "Some of these results are doubtful; see the notes after them.", "values": {"band_gap_by_G₀W₀_from_PBE_in_eV": 1.76, "least_direct_gap_by_G₀W₀_from_PBE_in_eV": 1.77, "excess_of_the_least_direct_gap_over_the_band_gap_by_G₀W₀_from_PBE_in_eV": 0.02}, "structure": {"origin_choice": 2, "cell": {"a": 8.068}, "sites": [["Zn", "8a", 0.125, 0.125, 0.125], ["Co", "16d", 0.5, 0.5, 0.5], ["O", "32e", 0.2638, 0.2638, 0.2638]], "relaxed_in": "r²SCAN+U (U = 2.3 eV on Co)", "starting_structure": "a calculated one from the Materials Project"}, "notes_on_the_results": {"notes": ["G₀W₀ from PBE, by the DFT code, on the structure that r²SCAN+U relaxed in the DFT code, with the screening's full dependence on frequency and without spin–orbit coupling or phonons. G₀W₀'s gap includes the effect of the self-energy's off-diagonal terms.", "Band gap by G₀W₀: 1.76 eV, indirect, from X to a point near k = (0.89, 0, 0). At their nearest, the two edges' k-points lie 0.09 Å⁻¹ apart. The least direct gap is 1.77 eV, at X. Other k-points, in another valley or along a flat band, lie so near an edge in energy that whether the gap is direct is too close to tell. Taken at face value, the valence band is 0.01 eV lower at a point near k = (1, 0.33, 0.17) than at X. In r²SCAN+U the valence-band top is at a point near k = (0.68, 0.68, 0), where G₀W₀'s band is too near its own top to tell which is higher. Here k is in the reciprocal axes of the conventional cell.", "In PBE, G₀W₀'s two edge states lie 0.82 eV apart. With bare exact exchange in place of PBE's exchange and correlation they would lie 15.4 eV apart, so screening and the bands' mixing together take back 13.6 eV. The quasiparticles' weights Z are 0.62 at the top and 0.66 at the bottom.", "Convergence: 64 k-points, with the screening and the empty bands cut off at 100 eV, give an unconverged 1.80 eV between the two states that form the edges once the basis is corrected, but before the bands mix. Extrapolating the mesh, from 16 and 64 points, changes that by +0.01 eV. The DFT code's own correction for the incomplete basis, taken from two further runs on that finer mesh, one without it and one with it and with the program's own choice of bands and screening cutoff, changes it by −0.05 eV. The self-energy's off-diagonal terms, which let the bands mix, are from one more run on that mesh, and change the gap by 0.00 eV. An edge lies between the mesh's points, where the correction is interpolated. The numerical error is about ±0.25 eV, mostly from the basis. That error's share from the basis isn't measured for this crystal, but is taken as 40% of the correction, and at least 0.25 eV. That of the mixing isn't estimated, and is left out.", "Where PBE mixes Zn's filled 3d levels into the valence top, the off-diagonal terms can undo part of that and raise the top, though no second code has checked by how much. The weights Z, the gaps between the same states and any remark on the bands' order are for the states before they mix. The compact d levels of Co and Zn converge very slowly with the basis in GW, so where they form a band edge, the gap rests on the DFT code's correction for that basis, and may be off by a few tenths of an eV. But its accuracy isn't established for Co and Zn, where the error may be larger. If the gap lies between d levels of Co, it is among the least sure in GW, and two starts can differ by over 0.5 eV. Spin–orbit coupling changes r²SCAN's gap by under 0.02 eV.", "The self-energy's off-diagonal terms, which G₀W₀ usually leaves out, are included here. They change its band gap by 0.00 eV, and that figure may be off by an amount that isn't measured for this crystal."], "on_the_method": {"caveats": ["Where PBE mixes Zn's filled 3d levels into the valence top, the off-diagonal terms can undo part of that and raise the top, though no second code has checked by how much. The weights Z, the gaps between the same states and any remark on the bands' order are for the states before they mix. The compact d levels of Co and Zn converge very slowly with the basis in GW, so where they form a band edge, the gap rests on the DFT code's correction for that basis, and may be off by a few tenths of an eV. But its accuracy isn't established for Co and Zn, where the error may be larger.", "The self-energy's off-diagonal terms, which G₀W₀ usually leaves out, are included here. They change its band gap by 0.00 eV, and that figure may be off by an amount that isn't measured for this crystal.", "An edge lies between the mesh's points, where the correction is interpolated. The numerical error is about ±0.25 eV, mostly from the basis. That error's share from the basis isn't measured for this crystal, but is taken as 40% of the correction, and at least 0.25 eV. That of the mixing isn't estimated, and is left out."], "uncertainty_of_the_calculation": {"band gap": "0.25 eV"}}}, "run_times": {"this_calculation": ["G₀W₀@PBE quasiparticle energies with their ground state, 2 runs (14 atoms, 368 bands, 100 eV screening cutoff): 28 s (16 k-points) and 2.7 min (4×4×4 k-mesh) on 4 vCPUs (AMD EPYC).", "G₀W₀@PBE quasiparticle energies without the basis correction, with their ground state (14 atoms, 4×4×4 k-mesh, 368 bands, 100 eV screening cutoff): 35 s on 4 vCPUs (Intel Xeon).", "G₀W₀@PBE quasiparticle energies with the basis correction, with their ground state (14 atoms, 4×4×4 k-mesh, 285 bands, 100 eV screening cutoff): 40 s on 4 vCPUs (Intel Xeon).", "G₀W₀@PBE quasiparticle energies with the basis correction and off-diagonal terms, with their ground state (14 atoms, 4×4×4 k-mesh, 285 bands, 100 eV screening cutoff): 44 s on 4 vCPUs (Intel Xeon).", "r²SCAN+U single point with band energies (14 atoms, 7×7×7 k-mesh, bands at 3 k-points): 4 s on 4 vCPUs (AMD EPYC).", "r²SCAN single point, 2 runs (14 atoms): 5 s (7×7×7 k-mesh) and 6 s (4×4×4 k-mesh) on 4 vCPUs.", "r²SCAN single point with band energies, 4 runs (14 atoms, 4×4×4 k-mesh): from 3 s (bands at 7 k-points) to 5 s (bands at 34 k-points) on 4 vCPUs (AMD EPYC), summing to 15 s.", "r²SCAN+SOC single point with band energies (14 atoms, 4×4×4 k-mesh, with a search for the band edges over many further k-points): 6 s on 16 vCPUs (AMD EPYC).", "Together these used 24 vCPU-minutes."]}}